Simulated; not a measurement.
{"subject": "A step of wet etching: the Si–O bond of Si(CH₃)₃–OSiH₃, attacked in water by water, helped by H₂SO₄, with 3 further water molecules", "context": "The cluster is a free molecule that stands for one site of a low-k organosilicate, with no lattice to hold it. The etchant is met in hot sulfuric acid. Clusters and etchants are crossed systematically, so this needn't be a workable etch, and one step's rate isn't a film's etch rate.", "cluster_smiles": "C[Si:1](C)(C)[O:2][SiH3]", "etchant_smiles": "[OH2:3].OS(O)(=O)=O", "numbered_atoms": "1 is the centre, 2 leaves it, and 3 or an atom like it attacks. Protons on N, O, S and halogens are free to move, so the names are of the starting forms.", "total_charge": 0, "method": {"search": "A learned potential (OrbMol-v2), with a correction for the solvent that we fitted to DFT, searched at random for the complexes, intermediates and saddles, with protons passing directly or by way of the other molecules. It kept only paths on which the named etchant breaks the named bond, though a water may bind the centre too, and which leave the cluster's other bonds whole. So an attack by another of the molecules, on another bond or on a capping group may be faster. Most of that search ran on a quicker network that we taught to copy the potential, which then refined the lowest. All structures are closed shells, so no path by way of radicals, or of the solid's own electrons and holes, was searched.", "structures_and_vibrations": "B3LYP-D4 in PySCF, in a C-PCM continuum of water with SMD's radii (but at least 2 Å for metals), then converged the lowest candidates, followed each saddle downhill to both its ends by relaxations in short steps, and gave the vibrations, by differences of its forces. Its basis is def2-SVP on H to F, and def2-TZVP on heavier atoms without the main groups' f functions, with diffuse functions on N, chalcogens and halogens. Every structure, vibration and energy here is from DFT or beyond. ", "energies": "Final energies are single points by PySCF, in the def2-TZVPD basis with density fitting, in SMD's continuum of water at 25 °C, with SMD18's radii for Br and I and at least 2 Å for each metal. Elements past Kr have def2's scalar-relativistic core potentials, and there is no other relativity, no spin–orbit coupling and no counterpoise correction. The second continuum is C-PCM, with 1.2 times the van der Waals radii (1.32 Å for H, and at least 2.4 Å for metals) and no surface tensions. The values in a vacuum are on the same structures. There most ions with two or more negative charges don't bind their last electrons, which only the basis holds in. CCSD(T) is a composite estimate of its basis limit in a vacuum, with ωB97M-V's solvation energy added: Hartree–Fock in quadruple zeta, MP2's correlation extrapolated from triple and quadruple zeta (both by PySCF), and Psi4's DLPNO-CCSD(T) less its local MP2 in triple zeta, with its normal cut-offs, but for a tight one on pairs and looser ones on triples. The bases are jun-cc-pV(n+d)Z for H, B to F and Al to Cl, cc-pwCVnZ for the d block, and aug-cc-pwCVnZ less its highest diffuse shell for the heavier p block, with core potentials from Cu on. The d block's outer cores and the heavier p block's d shells are correlated, and other cores are frozen. On 14 small reactions of ours, the local approximation was 0.014 eV (0.6% of their mean size) from canonical CCSD(T) on average, and at most 0.04 eV (3%), and bound every complex a little too weakly.", "charges_and_bond_orders": "Charges, Wiberg's bond orders (both in intrinsic atomic orbitals) and frontier levels are ωB97M-V's in SMD. Atoms are numbered by their lines in that point's own structure, and angles are in degrees.", "free_energies": "A free energy adds to each method's energy the zero-point and thermal terms of a rigid rotor and harmonic oscillator, with Grimme's free-rotor entropy for soft modes, at 1 mol/L. Each state is the lowest arrangement that was found for it, with no symmetry number or entropy of conformers, so values are for one bond. Changes of conformer and of hydrogen bonds, the moves of protons away from an intermediate's centre or within the reactants' and products' complexes, and a metal's uptake of water are all taken to be fast.", "barriers_and_rates": "The barrier is the largest rise in free energy along the path, from the separate reactants, their complex, or any intermediate that is reached before that rise's top. B3LYP-D4, with estimated thermal terms, judges which minima off the path are so reached. But where such a minimum seemed deep enough to raise the barrier, and its way in lay within about 30 kJ/mol of that top, ωB97M-V at 25 °C settles it for all methods. Every method's barrier is along the path that is lowest by ωB97M-V, which needn't be its own lowest. Rates are Eyring's, with no tunnelling or recrossing. The continuum is that of pure water at 25 °C at every temperature, which is a rough stand-in for a hot or concentrated bath, and its own entropy is counted in the energy. Bringing molecules together costs a gas's entropy here, so a barrier from the separate reactants probably grows too fast with temperature, by roughly 15 kJ/mol in 100 K, and these rates give no reliable activation energy."}, "known_errors": "These calculations missed their check against measurements, in every method. On 31 measured rates of molecules in water, ωB97M-V's barriers are 13 kJ/mol (17%) off on average, which is over a hundredfold in rate. It orders 49 of 53 clearly different pairs of molecules' rates rightly, but its differences are about as far off as the measured ones are large. Against 19 etch rates of Si, Ge and their compounds, each taken as one site's barrier, it's 27 kJ/mol (30%) off, and orders only 16 of 21 clear pairs rightly, so it doesn't predict selectivities. Its 22 activation energies are 30 kJ/mol (51%) too low on average. No molecule tested an oxidation, fluoride's attack on Si, or any bond of Si or Ge but Si–O, and nothing tested HfO₂, ZrO₂, a low-k film or any III–V compound but AlN. For Si–O bonds, ωB97M-V's barriers are 13 kJ/mol (19%) too high on average for four methylsiloxanes with H₃O⁺ and OH⁻, but 30 (30%) too low against six etch rates of silica. Water's own path also runs in such a bath, so a barrier above water's doesn't mean that this etchant slows the step. In our own tests, three new searches in place of the one, with an earlier and less thorough way of following them up, moved 102 barriers by 4 kJ/mol (6%) on average, 13 of them by over 10, and by at most 26. Converging and vibrating the structures again in a triple-zeta basis on every atom moved 21 smaller cases' barriers by 1.2 kJ/mol (1.4%) on average, and by at most 4. The forces leave out the grid's response. Adding it, on a finer grid, moved 34 structures' free energies by 0.3 kJ/mol on average (0.4% of a typical barrier), and by at most 3.", "separate_reactants": {"about": "The zero of every level is the cluster alone at 1 mol/L, and the etchant together with its waters at 1 mol/L, each in the continuum. That leaves out the coming together of HSO₄⁻ and H₃O⁺ from a dilute bath, whose free energy is +13 kJ/mol by ωB97M-V at 1 mol/L, from three waters round each.", "cluster": {"centre": "Si2", "centre's_charge": 1.59, "centre's_neighbours": [{"atoms": "Si2–O5", "group": "O(Si), which leaves", "length_ang": 1.673, "bond_order": 0.7, "charge": -1.01, "hydrogen_bonds_accepted": 0}, {"atoms": "Si2–C1", "group": "CH₃", "length_ang": 1.865, "bond_order": 0.82, "charge": -0.92, "angle_from_the_leaving_atom": 108}, {"atoms": "Si2–C3", "group": "CH₃", "length_ang": 1.862, "bond_order": 0.84, "charge": -0.91, "angle_from_the_leaving_atom": 107}, {"atoms": "Si2–C4", "group": "CH₃", "length_ang": 1.865, "bond_order": 0.82, "charge": -0.92, "angle_from_the_leaving_atom": 108}], "highest_filled_eV": -10.222, "lowest_empty_eV": 1.002}, "etchant_with_its_waters": {"molecules": "HSO₄⁻ + H₃O⁺ + 3 H₂O", "highest_filled_eV": -10.392}}, "mechanism": "associative: the centre takes a new group, and the bond breaks afterwards", "lowest_path_found": [{"point": "the reactants' complex", "molecules": "Si₂C₃H₁₂O + HSO₄⁻ + H₃O⁺ + 3 H₂O", "free_energy_at_25_C_kJ_per_mol": {"ωB97M-V": 25.5, "PBE0-D3(BJ)": 23.9, "r²SCAN-D4": 24.3, "LC-ωPBE-D3(BJ)": 23.9, "ωB97M-V in C-PCM": 20.5}, "energy_without_thermal_terms_by_ωB97M-V_kJ_per_mol": -29.9, "centre": "Si2", "centre's_charge": 1.57, "centre's_neighbours": [{"atoms": "Si2–O5", "group": "O(Si), which leaves", "length_ang": 1.699, "bond_order": 0.66, "charge": -0.98, "hydrogen_bonds_accepted": 1}, {"atoms": "Si2–C1", "group": "CH₃", "length_ang": 1.861, "bond_order": 0.83, "charge": -0.91, "angle_from_the_leaving_atom": 107}, {"atoms": "Si2–C3", "group": "CH₃", "length_ang": 1.859, "bond_order": 0.85, "charge": -0.9, "angle_from_the_leaving_atom": 106}, {"atoms": "Si2–C4", "group": "CH₃", "length_ang": 1.862, "bond_order": 0.84, "charge": -0.91, "angle_from_the_leaving_atom": 108}]}, {"point": "saddle 1", "what": "Between the two ends of its descents, Si2–O13 forms and H34 moves from O7 to O5.", "unstable_mode_per_cm": "104i", "that_mode_mostly_changes": ["Si2–O13"], "free_energy_at_25_C_kJ_per_mol": {"ωB97M-V": 87.3, "PBE0-D3(BJ)": 95.3, "r²SCAN-D4": 95.7, "LC-ωPBE-D3(BJ)": 91.4, "ωB97M-V in C-PCM": 86.2}, "energy_without_thermal_terms_by_ωB97M-V_kJ_per_mol": 31.7, "centre": "Si2", "centre's_charge": 1.51, "centre's_neighbours": [{"atoms": "Si2–O5", "group": "OH(Si), which leaves", "length_ang": 1.894, "bond_order": 0.43, "charge": -0.84, "hydrogen_bonds_accepted": 0}, {"atoms": "Si2–C1", "group": "CH₃", "length_ang": 1.865, "bond_order": 0.87, "charge": -0.88, "angle_from_the_leaving_atom": 95}, {"atoms": "Si2–C3", "group": "CH₃", "length_ang": 1.863, "bond_order": 0.87, "charge": -0.88, "angle_from_the_leaving_atom": 94}, {"atoms": "Si2–C4", "group": "CH₃", "length_ang": 1.866, "bond_order": 0.87, "charge": -0.89, "angle_from_the_leaving_atom": 95}, {"atoms": "Si2–O13", "group": "OH₂", "length_ang": 2.339, "bond_order": 0.2, "charge": -0.74, "hydrogen_bonds_accepted": 0, "angle_from_the_leaving_atom": 177}], "other_changing_bonds": [{"atoms": "O5–H34", "length_ang": 1.068, "bond_order": 0.58}, {"atoms": "O7–H34", "length_ang": 1.424, "bond_order": 0.25}], "other_imaginary_modes_counted_as_real_per_cm": ["20i"]}, {"point": "intermediate 1", "what": "an adduct", "molecules": "Si₂C₃H₁₅O₂⁺ + HSO₄⁻ + 3 H₂O", "free_energy_at_25_C_kJ_per_mol": {"ωB97M-V": 81.5, "PBE0-D3(BJ)": 89.9, "r²SCAN-D4": 90.5, "LC-ωPBE-D3(BJ)": 85.7, "ωB97M-V in C-PCM": 82.0}, "energy_without_thermal_terms_by_ωB97M-V_kJ_per_mol": 22.4, "centre": "Si2", "centre's_charge": 1.5, "centre's_neighbours": [{"atoms": "Si2–O5", "group": "OH(Si), which leaves", "length_ang": 2.081, "bond_order": 0.3, "charge": -0.85, "hydrogen_bonds_accepted": 0}, {"atoms": "Si2–C1", "group": "CH₃", "length_ang": 1.87, "bond_order": 0.87, "charge": -0.87, "angle_from_the_leaving_atom": 90}, {"atoms": "Si2–C3", "group": "CH₃", "length_ang": 1.868, "bond_order": 0.87, "charge": -0.89, "angle_from_the_leaving_atom": 89}, {"atoms": "Si2–C4", "group": "CH₃", "length_ang": 1.867, "bond_order": 0.87, "charge": -0.88, "angle_from_the_leaving_atom": 90}, {"atoms": "Si2–O13", "group": "OH₂", "length_ang": 2.009, "bond_order": 0.35, "charge": -0.7, "hydrogen_bonds_accepted": 0, "angle_from_the_leaving_atom": 177}]}, {"point": "saddle 2", "what": "Between the two ends of its descents, Si2–O5 breaks and H33 moves from O13 to O14.", "unstable_mode_per_cm": "66i", "that_mode_mostly_changes": ["Si2–O5"], "free_energy_at_25_C_kJ_per_mol": {"ωB97M-V": 82.3, "PBE0-D3(BJ)": 90.9, "r²SCAN-D4": 91.2, "LC-ωPBE-D3(BJ)": 86.8, "ωB97M-V in C-PCM": 82.5}, "energy_without_thermal_terms_by_ωB97M-V_kJ_per_mol": 24.8, "centre": "Si2", "centre's_charge": 1.51, "centre's_neighbours": [{"atoms": "Si2–O5", "group": "OH(Si), which leaves", "length_ang": 2.288, "bond_order": 0.2, "charge": -0.87, "hydrogen_bonds_accepted": 0}, {"atoms": "Si2–C1", "group": "CH₃", "length_ang": 1.863, "bond_order": 0.87, "charge": -0.89, "angle_from_the_leaving_atom": 87}, {"atoms": "Si2–C3", "group": "CH₃", "length_ang": 1.864, "bond_order": 0.88, "charge": -0.89, "angle_from_the_leaving_atom": 86}, {"atoms": "Si2–C4", "group": "CH₃", "length_ang": 1.865, "bond_order": 0.87, "charge": -0.88, "angle_from_the_leaving_atom": 84}, {"atoms": "Si2–O13", "group": "OH₂", "length_ang": 1.911, "bond_order": 0.42, "charge": -0.69, "hydrogen_bonds_accepted": 0, "angle_from_the_leaving_atom": 177}], "other_changing_bonds": [{"atoms": "O13–H33", "length_ang": 1.024, "bond_order": 0.66}, {"atoms": "O14–H33", "length_ang": 1.558, "bond_order": 0.17}]}, {"point": "the products' complex", "molecules": "SiC₃H₁₀O + HSO₄⁻ + SiH₄O + H₃O⁺ + 2 H₂O", "free_energy_at_25_C_kJ_per_mol": {"ωB97M-V": 36.2, "PBE0-D3(BJ)": 30.2, "r²SCAN-D4": 30.9, "LC-ωPBE-D3(BJ)": 35.4, "ωB97M-V in C-PCM": 35.5}, "energy_without_thermal_terms_by_ωB97M-V_kJ_per_mol": -20.4, "centre": "Si2", "centre's_charge": 1.58, "centre's_neighbours": [{"atoms": "Si2–O5", "group": "OH(Si), which leaves", "length_ang": 3.913, "bond_order": 0, "charge": -0.89, "hydrogen_bonds_accepted": 1}, {"atoms": "Si2–C1", "group": "CH₃", "length_ang": 1.861, "bond_order": 0.84, "charge": -0.91}, {"atoms": "Si2–C3", "group": "CH₃", "length_ang": 1.858, "bond_order": 0.85, "charge": -0.91}, {"atoms": "Si2–C4", "group": "CH₃", "length_ang": 1.861, "bond_order": 0.84, "charge": -0.91}, {"atoms": "Si2–O13", "group": "OH", "length_ang": 1.707, "bond_order": 0.66, "charge": -0.82, "hydrogen_bonds_accepted": 2}]}], "barrier": {"at_25_C_kJ_per_mol": {"ωB97M-V": 87.3, "PBE0-D3(BJ)": 95.3, "r²SCAN-D4": 95.7, "LC-ωPBE-D3(BJ)": 91.4, "ωB97M-V in C-PCM": 86.2}, "range_over_the_methods_kJ_per_mol": 9.5, "that_range_as_percent_of_ωB97M-V's_barrier": 11, "by_ωB97M-V_it_runs": "from the separate reactants to saddle 1", "its_parts_by_ωB97M-V_kJ_per_mol": {"energy_in_a_vacuum": 6.3, "the_continuum": 25.4, "zero_point_energy": 4.4, "thermal_enthalpy": 2.1, "minus_T_times_entropy": 49.1}, "the_same_rise_by_the_structures'_B3LYP-D4_kJ_per_mol": 95.9}, "rates": [{"celsius": 25, "barrier_by_ωB97M-V_kJ_per_mol": 87.3, "log10_of_the_rate_per_second_with_1_mol_per_L_of_etchant_with_its_parts_together": {"ωB97M-V": -2.5, "PBE0-D3(BJ)": -3.9, "r²SCAN-D4": -4.0, "LC-ωPBE-D3(BJ)": -3.2, "ωB97M-V in C-PCM": -2.3}}, {"celsius": 80, "barrier_by_ωB97M-V_kJ_per_mol": 96.8, "log10_of_the_rate_per_second_with_1_mol_per_L_of_etchant_with_its_parts_together": {"ωB97M-V": -1.5, "PBE0-D3(BJ)": -2.7, "r²SCAN-D4": -2.7, "LC-ωPBE-D3(BJ)": -2.1, "ωB97M-V in C-PCM": -1.3}}, {"celsius": 160, "barrier_by_ωB97M-V_kJ_per_mol": 110.7, "log10_of_the_rate_per_second_with_1_mol_per_L_of_etchant_with_its_parts_together": {"ωB97M-V": -0.4, "PBE0-D3(BJ)": -1.4, "r²SCAN-D4": -1.4, "LC-ωPBE-D3(BJ)": -0.9, "ωB97M-V in C-PCM": -0.3}}], "another_path": {"mechanism": "direct: no adduct of the new group was found to lie on the path", "points": ["the reactants' complex", {"point": "saddle 3", "what": "Between the two ends of its descents, Si2–O13 forms, Si2–O5 breaks, H33 moves from O13 to O14 and H34 moves from O7 to O5.", "unstable_mode_per_cm": "73i", "that_mode_mostly_changes": ["Si2–O13"], "free_energy_at_25_C_kJ_per_mol": {"ωB97M-V": 90.6, "PBE0-D3(BJ)": 98.6, "r²SCAN-D4": 99.3, "LC-ωPBE-D3(BJ)": 94.7, "ωB97M-V in C-PCM": 90.8}, "energy_without_thermal_terms_by_ωB97M-V_kJ_per_mol": 37.0, "centre": "Si2", "centre's_charge": 1.51, "centre's_neighbours": [{"atoms": "Si2–O5", "group": "OH(Si), which leaves", "length_ang": 1.867, "bond_order": 0.45, "charge": -0.84, "hydrogen_bonds_accepted": 0}, {"atoms": "Si2–C1", "group": "CH₃", "length_ang": 1.863, "bond_order": 0.88, "charge": -0.88, "angle_from_the_leaving_atom": 97}, {"atoms": "Si2–C3", "group": "CH₃", "length_ang": 1.861, "bond_order": 0.88, "charge": -0.89, "angle_from_the_leaving_atom": 97}, {"atoms": "Si2–C4", "group": "CH₃", "length_ang": 1.865, "bond_order": 0.87, "charge": -0.88, "angle_from_the_leaving_atom": 98}, {"atoms": "Si2–O13", "group": "OH₂", "length_ang": 2.472, "bond_order": 0.15, "charge": -0.76, "hydrogen_bonds_accepted": 0, "angle_from_the_leaving_atom": 176}], "other_changing_bonds": [{"atoms": "O5–H34", "length_ang": 1.067, "bond_order": 0.58}, {"atoms": "O7–H34", "length_ang": 1.425, "bond_order": 0.24}]}, "the products' complex"], "barrier_at_25_C_kJ_per_mol": {"ωB97M-V": 90.6, "PBE0-D3(BJ)": 98.6, "r²SCAN-D4": 99.3, "LC-ωPBE-D3(BJ)": 94.7, "ωB97M-V in C-PCM": 90.8}}, "net_reaction": {"about": "That bond's reaction with the neutral reagent, between separate molecules in the continuum with no explicit water, each at 1 mol/L but for water, which is pure. Against eight measured equilibria, ωB97M-V's net reactions are 28 kJ/mol (109%) too favourable for the four in which HF replaces a borate's OH, and 6 (47%) off on average for the rest.", "smiles": "C[Si](C)(C)O[SiH3] + O >> C[Si](C)(C)O + O[SiH3]", "free_energy_at_25_C_kJ_per_mol": {"ωB97M-V": 7.7, "PBE0-D3(BJ)": 8.8, "r²SCAN-D4": 7.4, "LC-ωPBE-D3(BJ)": 10.3, "CCSD(T)": 9.7, "ωB97M-V in C-PCM": 8.1}, "energy_without_thermal_terms_by_ωB97M-V_kJ_per_mol": 21.9}, "starts_in_the_search": 10828, "series": ["Si–OSiH₃, with OH or CH₃ on the centre, in which what changes is the number of CH₃ groups on the centre", "Si–OSiH₃, with F or CH₃ on the centre, in which what changes is the number of CH₃ groups on the centre", "Si–OSiH₃, with OSiH₃ or CH₃ on the centre, in which what changes is the number of CH₃ groups on the centre", "Si(CH₃)₂R–OSiH₃, in which what changes is the group R on the centre", "Si(CH₃)₃–OSiH₃ with each etchant"], "structures_ang": {"the separate cluster": ["C 0.764 1.252 1.228", "Si 0.421 -0.185 0.090", "C 1.201 -1.754 0.718", "C 0.972 0.202 -1.650", "O -1.230 -0.450 0.065", "Si -2.669 0.259 -0.264", "H 1.847 1.455 1.278", "H 0.409 1.042 2.251", "H 0.264 2.168 0.873", "H 2.298 -1.651 0.758", "H 0.963 -2.605 0.058", "H 0.844 -1.995 1.733", "H 0.472 1.108 -2.032", "H 0.740 -0.631 -2.334", "H 2.061 0.376 -1.682", "H -2.909 1.408 0.646", "H -3.740 -0.747 -0.069", "H -2.708 0.747 -1.667"], "the reactants' complex": ["C -1.765 -0.168 -2.087", "Si -0.478 1.077 -2.597", "C -0.756 2.742 -1.820", "C -0.348 1.195 -4.451", "O 1.021 0.532 -2.010", "Si 2.021 -0.741 -2.385", "O 1.275 -2.912 2.761", "O 1.526 0.984 2.671", "S 1.007 0.547 1.380", "O -0.434 0.748 1.238", "O 1.422 -0.805 1.004", "O 1.710 1.535 0.351", "O -0.800 -1.993 3.955", "O 0.108 0.207 4.924", "O -2.198 -1.214 1.949", "H -1.798 -0.273 -0.992", "H -2.762 0.149 -2.434", "H -1.553 -1.158 -2.524", "H 0.069 3.433 -2.059", "H -1.691 3.182 -2.207", "H -0.842 2.667 -0.726", "H 0.463 1.879 -4.751", "H -1.293 1.580 -4.869", "H -0.155 0.210 -4.906", "H 2.346 -0.705 -3.830", "H 3.256 -0.585 -1.587", "H 1.360 -2.029 -2.068", "H 0.040 -2.412 3.534", "H 1.433 -2.175 2.124", "H 1.476 1.254 -0.583", "H 2.066 -2.947 3.321", "H -0.486 -1.113 4.384", "H -1.403 -1.728 3.163", "H 0.608 0.581 4.161", "H -0.579 0.861 5.128", "H -2.267 -1.884 1.251", "H -1.598 -0.518 1.588"], "saddle 1": ["C -0.504 -1.449 -0.021", "Si -0.812 -0.030 1.149", "C -0.248 1.696 0.733", "C -2.060 -0.233 2.520", "O 0.693 -0.389 2.242", "Si 0.900 -0.468 3.921", "O 2.804 -0.559 0.929", "O 1.748 -0.769 -2.545", "S 2.178 0.758 -2.557", "O 0.947 1.550 -2.492", "O 2.999 0.880 -1.350", "O 2.930 0.995 -3.782", "O -2.662 0.297 -0.243", "O -1.664 0.768 -2.737", "O -0.328 -1.261 -4.034", "H -0.728 -1.180 -1.061", "H 0.539 -1.789 0.029", "H -1.153 -2.294 0.258", "H -0.925 2.230 0.054", "H 0.749 1.657 0.269", "H -0.159 2.272 1.668", "H -3.082 -0.015 2.184", "H -1.837 0.446 3.359", "H -2.046 -1.267 2.904", "H 2.350 -0.668 4.122", "H 0.445 0.802 4.522", "H 0.121 -1.607 4.445", "H -0.665 -2.152 -3.853", "H 2.815 -0.027 0.092", "H 0.957 -0.963 -3.161", "H 3.567 -0.253 1.444", "H -0.756 1.137 -2.622", "H -3.215 1.045 0.030", "H 1.597 -0.444 1.677", "H -2.140 1.411 -3.285", "H -2.361 0.514 -1.162", "H -0.992 -0.642 -3.647"], "intermediate 1": ["C -0.672 -1.162 0.715", "Si -0.570 0.649 1.170", "C -1.308 1.260 2.773", "C 0.278 1.901 0.075", "O 1.226 0.294 2.158", "Si 1.529 -0.295 3.701", "O 3.022 -0.126 0.377", "O 0.777 -1.838 -3.925", "S 1.450 -0.622 -3.151", "O 1.652 -1.083 -1.775", "O 2.682 -0.377 -3.879", "O 0.501 0.497 -3.223", "O -2.311 0.902 0.200", "O -2.076 0.252 -2.337", "O -1.546 -2.421 -2.877", "H 0.287 -1.684 0.830", "H -1.411 -1.652 1.370", "H -1.013 -1.289 -0.322", "H -2.286 1.738 2.616", "H -0.642 1.997 3.248", "H -1.458 0.429 3.482", "H -0.363 2.792 -0.025", "H 0.433 1.488 -0.933", "H 1.250 2.220 0.474", "H 0.553 -1.362 4.012", "H 2.909 -0.830 3.702", "H 1.395 0.810 4.674", "H -1.454 -2.902 -2.040", "H 3.475 0.699 0.143", "H -0.115 -2.092 -3.503", "H 2.561 -0.414 -0.448", "H -1.157 0.437 -2.653", "H -2.713 1.783 0.276", "H 1.964 0.142 1.460", "H -2.668 0.712 -2.952", "H -2.267 0.690 -0.785", "H -1.913 -1.541 -2.628"], "saddle 2": ["C -0.547 -1.543 -0.020", "Si -1.062 -0.072 1.000", "C -2.176 -0.391 2.460", "C -0.183 1.565 0.830", "O 0.676 -0.567 2.402", "Si 0.890 -0.225 4.018", "O 2.817 -0.742 0.921", "O 1.767 -0.615 -2.552", "S 2.220 0.904 -2.472", "O 0.997 1.711 -2.397", "O 3.012 0.950 -1.243", "O 3.001 1.193 -3.668", "O -2.478 0.441 -0.177", "O -1.603 0.978 -2.544", "O -0.356 -1.062 -3.980", "H -0.161 -1.208 -0.994", "H 0.221 -2.158 0.466", "H -1.431 -2.174 -0.207", "H -3.226 -0.491 2.145", "H -2.123 0.435 3.187", "H -1.888 -1.321 2.975", "H -0.157 2.075 1.806", "H -0.681 2.228 0.109", "H 0.854 1.414 0.502", "H 0.365 1.127 4.321", "H 0.154 -1.225 4.825", "H 2.339 -0.286 4.324", "H -0.982 -0.398 -3.612", "H 2.900 -1.637 0.557", "H 0.974 -0.762 -3.176", "H 2.829 -0.144 0.136", "H -0.674 1.313 -2.459", "H -2.183 0.677 -1.129", "H 1.506 -0.634 1.828", "H -2.096 1.672 -3.009", "H -3.230 -0.172 -0.251", "H -0.284 -0.856 -4.925"], "the products' complex": ["C -1.199 -3.096 -0.613", "Si -0.781 -1.513 -1.497", "C 0.679 -1.693 -2.633", "C -2.269 -0.776 -2.336", "O -1.673 0.541 1.711", "Si -2.820 1.745 1.741", "O 3.477 0.690 -0.718", "O 1.356 -1.287 1.600", "S 1.908 -0.184 2.603", "O 3.094 0.408 1.985", "O 2.188 -0.921 3.817", "O 0.828 0.812 2.755", "O -0.249 -0.391 -0.326", "O 1.148 1.692 -0.973", "O 0.964 3.075 1.167", "H -2.004 -2.934 0.123", "H -1.542 -3.860 -1.330", "H -0.321 -3.495 -0.081", "H 1.562 -2.056 -2.082", "H 0.458 -2.414 -3.437", "H 0.936 -0.728 -3.100", "H -2.666 -1.464 -3.101", "H -3.072 -0.581 -1.606", "H -2.014 0.176 -2.830", "H -3.436 1.849 3.086", "H -3.836 1.356 0.739", "H -2.215 3.053 1.382", "H 0.902 2.342 1.823", "H 2.115 1.334 -0.944", "H 0.831 -0.903 0.831", "H 4.212 1.300 -0.883", "H -0.922 -0.053 0.326", "H 3.451 0.562 0.260", "H -0.834 0.651 2.220", "H 0.561 0.885 -0.775", "H 1.048 2.309 -0.153", "H 0.132 3.568 1.248"], "saddle 3": ["C -0.737 -1.449 -0.185", "Si -1.098 -0.015 0.947", "C -2.409 -0.276 2.242", "C -0.742 1.737 0.415", "O 0.378 -0.242 2.068", "Si 0.568 0.024 3.736", "O 2.447 -0.477 0.700", "O 1.355 -0.448 -2.845", "S 1.901 1.037 -2.729", "O 0.760 1.844 -3.156", "O 2.254 1.253 -1.319", "O 3.055 1.152 -3.610", "O -2.957 0.358 -0.639", "O -1.862 0.889 -3.088", "O 2.763 -2.181 -1.509", "H -0.378 -1.098 -1.163", "H 0.028 -2.113 0.246", "H -1.650 -2.040 -0.349", "H -3.413 -0.255 1.797", "H -2.371 0.511 3.013", "H -2.272 -1.251 2.737", "H -1.610 2.379 0.628", "H -0.542 1.786 -0.665", "H 0.131 2.145 0.945", "H 2.026 -0.013 3.968", "H -0.007 1.345 4.063", "H -0.130 -1.053 4.464", "H 2.687 -1.829 -0.596", "H 2.406 0.206 -0.024", "H 1.936 -1.125 -2.353", "H 3.253 -0.289 1.209", "H -0.938 1.226 -3.082", "H -2.575 0.553 -1.532", "H 1.281 -0.355 1.512", "H -2.365 1.549 -3.589", "H -3.483 -0.447 -0.763", "H 2.310 -3.039 -1.495"]}, "run_times": ["search by a learned potential (OrbMol-v2) plus a model of solvation (37 atoms): 1,124 s on 32 vCPUs (AMD EPYC).", "convergence of saddles, with the descents to their ends, by B3LYP-D4 in C-PCM water, in PySCF, 3 runs (37 atoms): 1,044 to 3,352 s each on 16 vCPUs (AMD EPYC).", "relaxation of the lowest candidates by B3LYP-D4 in C-PCM water, in PySCF, 3 runs (37 atoms): 689 to 1,162 s each on 16 vCPUs (AMD EPYC).", "vibrations by B3LYP-D4 in C-PCM water, in PySCF, 6 runs (37 atoms): 1,321 to 2,472 s each on 32 vCPUs (AMD EPYC, Intel Xeon).", "def2-TZVPD single points in PySCF, in four functionals in SMD water, and in ωB97M-V also in C-PCM and a vacuum, 8 runs (37 atoms): 1,269 to 2,004 s each on 8 vCPUs (AMD EPYC, Intel Xeon).", "search by a learned potential (OrbMol-v2) plus a model of solvation, 3 runs (15 to 19 atoms): 20 to 861 s each on 16 vCPUs (AMD EPYC, Intel Xeon).", "relaxation of the lowest candidates by B3LYP-D4 in C-PCM water, in PySCF, 4 runs (3 to 18 atoms): 17 to 288 s each on 4 vCPUs (AMD EPYC).", "vibrations by B3LYP-D4 in C-PCM water, in PySCF, 2 runs (18 to 19 atoms): 165 to 285 s each on 16 vCPUs (AMD EPYC).", "relaxation of the lowest candidates by B3LYP-D4 in C-PCM water, in PySCF (19 atoms): 231 s on 8 vCPUs (AMD EPYC).", "search by a learned potential (OrbMol-v2) plus a model of solvation, 2 runs (3 to 6 atoms): 10 to 18 s each on 4 vCPUs (AMD EPYC).", "vibrations by B3LYP-D4 in C-PCM water, in PySCF, 3 runs (3 to 15 atoms): 7 to 264 s each on 4 vCPUs (AMD EPYC).", "def2-TZVPD single points in PySCF, in four functionals in SMD water, and in ωB97M-V also in C-PCM and a vacuum, 5 runs (3 to 19 atoms): 18 to 340 s each on 4 vCPUs (AMD EPYC)."]}